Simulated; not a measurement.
{"formula": "Mn3O4", "space_group": "I4_1/amd", "property": "the optical frequencies, with the atoms that move in each", "method": {"name": "lattice dynamics at Γ, starting from the crystal as relaxed in vdW-DF-cx", "program": "VASP 6.6.1", "run_in": "vdW-DF-cx", "as_run": ["VASP calculated the vibrations at Γ from displacements in vdW-DF-cx, for the relaxed crystal, in its magnetic order and averaged over that order's domains."], "in_general": "The harmonic frequencies at the zone centre of the primitive cell are calculated in the ground state's own method and magnetic order, for a metal or an insulator. They leave out the longitudinal shift, anharmonicity and the rest of the zone, so they can't show that a crystal is stable. Against 15 or more crystals' measurements, r²SCAN's and HSE06's highest frequency was typically 2 or 3% off, more if soft. Our DFT code gives the force constants, or VASP the forces on displaced atoms, from which our own scripts take them. The scripts impose the crystal's symmetry and the acoustic sum rule, and find the modes."}, "values": {"lowest_optical_vibration_at_Γ_in_cm⁻¹": 112, "highest_vibration_at_Γ_without_the_longitudinal_shift_in_cm⁻¹": 594}, "structure": {"origin_choice": 2, "cell": {"a": 5.711, "c": 9.347}, "sites": [["Mn", "4a", 0, 0.75, 0.125], ["Mn", "8d", 0, 0, 0.5], ["O", "16h", 0, 0.0243, 0.2567]], "relaxed_in": "vdW-DF-cx", "starting_structure": "a measured one from the Crystallography Open Database"}, "notes_on_the_results": {"notes": ["VASP calculated the vibrations at Γ from displacements in vdW-DF-cx, for the relaxed crystal, in its magnetic order and averaged over that order's domains.", "Optical vibrations at Γ in cm⁻¹, each with the element that has the largest share of its kinetic energy: 112 (×2, 81% Mn), 145 (×2, 93% Mn), 151 (×2, 80% Mn), 160 (74% Mn), 168 (93% Mn), 180 (97% Mn), 205 (81% Mn), 221 (×2, 52% O), 246 (87% Mn), 255 (66% O), 276 (×2, 86% O), 285 (100% O), 328 (52% Mn), 337 (77% O), 354 (×2, 55% O), 361 (81% Mn), 371 (100% O), 388 (100% O), 410 (65% O), 445 (81% O), 470 (×2, 94% O), 475 (×2, 66% O), 492 (87% O), 531 (×2, 100% O), 564 (80% O), 565 (×2, 73% O), 573 (97% O), 585 (100% O), 594 (84% O). In a polar crystal these are the transverse frequencies.", "Each element's frequency in cm⁻¹, if one of its atoms moved in every primitive cell, all in step, with the other atoms held, as a root mean square over sites and directions: Mn 265 and O 427. The root mean square of all the frequencies at Γ, with the three acoustic ones as zero, is 366 cm⁻¹."]}, "run_times": {"this_calculation": ["VASP, vdW-DF-cx forces in one displaced cell for Γ phonons, 22 runs (14 atoms, 245 k-points, spin-polarised): 8.8 to 16 min each on 16 vCPUs, summing to 4.6 h."]}}